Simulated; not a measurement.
{"step": "Si2Cl6* → SiCl2SiCl3* + Cl*", "covered_by": "CH2CHCH2*, 6 in the cell, or 5.4 a nm²", "face": "CoSi₂(111)", "about": "Part of a network of reactions for the thermal atomic layer deposition of CoSi2 on itself. The slab was cut from the crystal at rev-vdW-DF2's lattice (a = 5.349 Å), and is 10.7 Å thick, with its lowest 50% of atoms held and Si outermost. In rev-vdW-DF2 it had the lowest surface energy of 18 endings of 9 low-index faces that aren't polar, each in its smallest cell, at chemical potentials midway between those of the film's equilibria with its two neighbouring solids. In rev-vdW-DF2's tests of this slab with Cl, CO and an adatom, a finer k-mesh than the energies' moved an energy of adsorption by up to 0.02 eV (1.6%), a wider cell (where the site was the same) by 0.01 eV (1.2%), and more held layers by 0.09 eV (7.5%), where the percentages are of those energies' mean size.", "method": "Plane-wave PAW DFT in our DFT code. rev-vdW-DF2 made the structures and vibrations, from starts that learned potentials proposed, and r²SCAN+rVV10, optB88-vdW and RPBE are single points on those structures. optB88-vdW is close kin to rev-vdW-DF2, so their agreement shows little. RPBE has no dispersion, so it binds large fragments too weakly, to the slab and to each other. A star marks what is adsorbed. Energies are electronic, with no zero-point energy unless they say so. PET-MAD ran with D3 dispersion. The slab is Co36Si72, with its lowest 54 atoms held, in a cell of 1.12 nm² by 32.5 Å, with a dipole correction. Its k-mesh is 2×2 shifted for structures and 3×3 shifted for energies, which are extrapolated from a Gaussian smearing of 0.2 eV. Each energy had a search for lower electronic states. rev-vdW-DF2's also tested for a magnet, and the other methods have spin only where it found one. In a bond or a structure the slab's atoms are marked (s) and the layer's (l), and z is from the slab's highest atom under the layer alone. Atoms count as bonded within 1.22 times the sum of their covalent radii plus 0.1 Å, and hollows of different stacking aren't told apart. Wavenumbers are with the slab held still, so by the reduced mass the stretch of a bond to one of its atoms is too low, by up to about half where that atom is much the lighter. The layer is held still too, so the stretch of a heavy atom's bond to one of its light atoms can be several times too low. The layer's copies are spectators, and whatever the equation names is added to them. Every structure has that same count, which stay whole on the slab but are arranged anew, and its energy is taken against the layer alone, as its own search arranged it, which needn't be the lowest way. What is added can squeeze the spectators into the rest of a small cell, which can cost more than on a wide face at this coverage. Only a metal atom that is added, bare or in a complex, may bond to spectators, and not if one of its ligands is their like. Any other bond to one counts as another species, and so as another step. Whether such a layer would form, or last at a process's temperature, isn't tested here. Each reactant and product is at its lowest found, in a cell of its own with the whole layer. But Si2Cl6* was sought by landing the free molecule, so a lower form may lie behind a barrier. A path may pass through such a form, and the values still count from the given one.", "the_layer_alone_in_rev-vdW-DF2": {"copies_by_their_bonds": {"C to 1 Si": 3, "C to 1 Co; C to 1 Si (×2)": 2, "C to 1 Si (×2)": 1}, "it_rebuilds_the_face": "It moves atoms of the slab by up to about 0.9 Å."}, "search": "The learned potential PET-MAD began 18 scans and 40 guesses with the bonds half made, tried tops in 80 further arrangements of the spectators, and refined the lowest. DFT tried 2 of its lowest paths, and a lower one may exist. Moves between sites, of the spectators too, are taken to be faster than the step.", "known_errors": ["Against 15 barriers of small molecules on Ru, Rh, Ir and NiAl, derived from measurements (three are those of functionals that match molecular beams, one of them RPBE), the mean absolute error was 0.41 eV (46% of the mean size) in rev-vdW-DF2, 0.50 (55%) in r²SCAN+rVV10, 0.35 (39%) in optB88-vdW and 0.16 (18%) in RPBE. On average rev-vdW-DF2 put the 7 from the gas 0.56 eV (77%) too low, the 5 splittings on the surface 0.29 eV (31%) too low and the 3 recombinations 0.28 eV (22%) too high. In rev-vdW-DF2, 29 differences between them of over 0.2 eV (0.87 on average) were 58% off, and 86% had the right sign. So rev-vdW-DF2 missed our pass mark (0.2 eV and 25%, with differences under 50% off and 85% right in sign). RPBE met it. Trends between faces are barely tested. No measured case had a halogen, a precursor or a large ligand, or was on Mo or a silicide.", "That check is of clean faces. Among spectators only two values were checked, water's binding among O on Ru and CO's barrier to burning among O on Rh (with 0.44 of a layer, against the measured 0.5), and the mean absolute error was 0.18 eV (20% of the mean size) in rev-vdW-DF2, 0.33 (37%) in r²SCAN+rVV10, 0.18 (21%) in optB88-vdW and 0.27 (30%) in RPBE. These are too few for a pass.", "A lower arrangement may exist. A fragment that is no step's reactant has seldom had such a start.", "Of 161 random states and tops on covered faces, a search twice as long from another seed found one lower by over 0.1 eV for 29 (18%), by 1.12 eV at most, and only a higher one for 25. It found one for 1 of the 2 that had none.", "In 14 random cases with no spin in the narrower cells, VASP's r²SCAN+rVV10 gave the saddles' heights over their two ends within 0.008 eV of this program's on average (1.0% of their mean size), and 0.04 eV at worst."], "outcome": "The top is a saddle that was converged on DFT's forces, with a negative curvature along its mode. DFT relaxations from its two sides gave the structures before and after it. Those could stop at 0.05 eV/Å, so either may be a shelf and no true minimum.", "top_above_the_reactants_eV": {"covered": {"rev-vdW-DF2": 1.35, "r²SCAN+rVV10": 1.62, "optB88-vdW": 1.25, "RPBE": 1.65, "range": "0.40 eV, 27% of their mean size (0.37 eV without RPBE)"}, "clean": {"rev-vdW-DF2": 0.85, "r²SCAN+rVV10": 0.83, "optB88-vdW": 0.93, "RPBE": 1.33}}, "top_above_the_free_molecule_eV": {"covered": {"rev-vdW-DF2": 0.76, "r²SCAN+rVV10": 0.99, "optB88-vdW": 0.41, "RPBE": 2.09, "range": "1.68 eV, 158% of their mean size (0.58 eV without RPBE)", "signs": "agree"}, "clean": {"rev-vdW-DF2": 0.36, "r²SCAN+rVV10": 0.32, "optB88-vdW": 0.28, "RPBE": 1.71}}, "rates": {"about": "By transition-state theory, at kT/h over the highest in free energy of the top and the two sides, with no tunnelling, diffusion or count of equivalent paths. Where two fragments meet, a constant is per site, and is to be multiplied by both coverages. The adsorbate's atoms vibrate harmonically on a rigid slab, with imaginary modes and those under 50 cm⁻¹ raised to that, which understates the entropy of what is loosely bound. They leave out the layer's own vibrations and the entropy of its arrangements. The products apart have no energy here, so no rise to them is counted.", "°C": [200, 300, 400], "forward": {"rev-vdW-DF2_zero_point_change_to_the_top_eV": -0.05, "rev-vdW-DF2_prefactor_over_the_top_at_300_°C_per_s": "5.6e+12", "log10_rate_constant_per_s": {"rev-vdW-DF2": [-1.2, 1.3, 3.0], "r²SCAN+rVV10": [-4.1, -1.1, 1.0], "optB88-vdW": [-0.1, 2.2, 3.8], "RPBE": [-4.4, -1.4, 0.8], "range": [4.3, 3.6, 3.0], "range_without_RPBE": [4.0, 3.3, 2.8]}}, "from_the_gas": {"about": "Of an ideal gas that is trapped at every collision, and then either leaves or takes this step, on 15 sites a nm². It assumes a free way to where the path begins, which may be a ready hole in the layer, so the real chance may be orders of magnitude lower.", "collisions_per_site_and_s_at_10_Pa": [4900.0, 4500.0, 4100.0], "log10_chance_per_collision_if_the_way_in_is_free": {"rev-vdW-DF2": [-12.6, -11.0, -9.9], "r²SCAN+rVV10": [-15.1, -13.0, -11.6], "optB88-vdW": [-8.8, -7.9, -7.2], "RPBE": [-26.8, -22.7, -19.8], "range": [18.0, 14.8, 12.6], "range_without_RPBE": [6.3, 5.1, 4.4]}}}, "in_rev-vdW-DF2": {"apart": {"Si2Cl6*": "it lies clear of the slab"}, "along_the_path": {"before": {"eV_against_the_top_on_the_structures_mesh": -0.92, "parting_Si5–Cl8_Å": 2.05, "bonded": "it lies clear of the slab"}, "top": {"eV_against_the_top_on_the_structures_mesh": 0.0, "parting_Si5–Cl8_Å": 2.61, "bonded": "Cl to 1 Si"}, "after": {"eV_against_the_top_on_the_structures_mesh": -0.15, "parting_Si5–Cl8_Å": 3.38, "bonded": "Cl to 1 Si"}}, "at_the_top": {"bonds_to_the_slab_Å": {"Cl8–Si(s)": [2.43]}, "own_bonds_Å": {"Cl1–Si2": 2.08, "Si2–Cl3": 2.06, "Si2–Cl4": 2.06, "Si2–Si5": 2.41, "Si5–Cl6": 2.1, "Si5–Cl7": 2.09, "Si5–Cl8": 2.61}, "bader_charge_e": -0.63, "bader_charges_e": {"Cl1": -0.73, "Si2": 2.02, "Cl3": -0.72, "Cl4": -0.71, "Si5": 1.52, "Cl6": -0.72, "Cl7": -0.71, "Cl8": -0.59}, "work_function_eV": {"the_layer_alone": 3.93, "with_it": 5.11}, "wavenumbers_cm-1": "150i 16 35 45 51 54 60 62 80 96 120 123 130 149 168 179 191 221 324 435 496 503 543 550", "to_the_nearest_spectators_Å": ["Cl8–H(l) 2.47", "Cl7–H(l) 2.67", "Cl6–H(l) 2.71"], "structure_Å": "Cl1 0.00 0.00 5.32; Si2 1.18 1.40 6.30; Cl3 -0.05 2.82 7.15; Cl4 2.15 0.41 7.82; Si5 2.74 2.40 4.75; Cl6 4.33 1.04 4.92; Cl7 3.29 4.11 5.83; Cl8 2.99 3.15 2.27; Si(s) 3.23 3.71 -0.09; H(l) 0.78 4.18 1.86; H(l) 5.72 3.73 4.79; H(l) 4.95 1.07 2.29"}}, "notes": ["In RPBE the reactant lies above the free molecule at this structure, so barriers and rates from that state mean little there."], "doubts": ["Some of these results are doubtful; see the notes after them."], "notes_on_the_results": {"doubts": ["Si2Cl6*, with the layer, moves an atom of the slab by about 0.87 Å, so it doesn't simply lie on the face as that was cut.", "The top, with the layer, moves an atom of the slab by about 0.94 Å, so it doesn't simply lie on the face as that was cut.", "Past the top one product has yet to bond to the surface. DFT didn't follow the rest of the way, so the barrier may be too low."]}, "run_times": ["a search for a fragment's layers with the learned potential PET-MAD (196 atoms): 9,457 s on 16 vCPUs (AMD EPYC).", "anneals by molecular dynamics, and relaxations with a learned potential, and not DFT (156 atoms): 108 s on one shared H100.", "relaxations with a learned potential, and not DFT (156 atoms): 2 s on one shared H100.", "rev-vdW-DF2 relaxation of a slab in our DFT code, 5 runs (156 atoms): 183 to 625 s each on 16 vCPUs (AMD EPYC, Intel Xeon).", "rev-vdW-DF2 single point on a slab in our DFT code, with a search for lower electronic states, 4 runs (156 to 164 atoms): 53 to 1,086 s each on 16 vCPUs (AMD EPYC, Intel Xeon).", "a search for a fragment's poses with the learned potential PET-MAD (116 atoms): 670 s on 16 vCPUs (AMD EPYC).", "a search for a step's saddles with the learned potential PET-MAD, 2 runs (116 to 164 atoms): 1,938 to 4,955 s each on 16 vCPUs (AMD EPYC, Intel Xeon).", "a search for a fragment's poses among spectators with the learned potential PET-MAD (164 atoms): 3,134 s on 16 vCPUs (Intel Xeon).", "rev-vdW-DF2 search for a saddle and its ends in our DFT code, with the learned potential PET-MAD choosing the steps (164 atoms): 981 s on 16 vCPUs (AMD EPYC).", "r²SCAN+rVV10 single point on a slab in our DFT code, with a search for lower electronic states, 2 runs (156 to 164 atoms): 336 to 370 s each on 16 vCPUs (Intel Xeon).", "optB88-vdW single point on a slab in our DFT code, with a search for lower electronic states, 2 runs (156 to 164 atoms): 103 to 137 s each on 16 vCPUs (Intel Xeon).", "RPBE single point on a slab in our DFT code, with a search for lower electronic states, 2 runs (156 to 164 atoms): 78 to 234 s each on 16 vCPUs (Intel Xeon).", "rev-vdW-DF2 force constants of an adsorbate by finite differences in our DFT code, 2 runs (164 atoms): 599 to 626 s each on 16 vCPUs (AMD EPYC, Intel Xeon)."]}